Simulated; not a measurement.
{"formula": "K3YPu2O9", "space_group": "P-3m1", "property": "refractive index and optical absorption", "method": {"name": "r²SCAN by independent particles, moved to HSE06's gap, without excitons, local fields, phonons or spin–orbit coupling", "program": "dft", "known_error": "We have no test on magnets, and in our tests on 54 other crystals with direct gaps over 1.2 eV, it missed the refractive index measured below the gap by 3% on average."}, "notes": ["Spin–orbit coupling, which is left out, splits a partly filled f shell, and may change the gap and this spectrum markedly.", "The onsets share the error of HSE06's gap. We have no test on such magnets, and in our tests on four magnetic dioxides of actinides HSE06 missed the measured gap by 0.3 eV on average.", "The remaining notes are on the crystal's structure and ground state.", "A partly filled 5f shell has several states in r²SCAN, and a calculation can end in one that is up to 0.1 eV per atom above the lowest, with another gap and another ranking of the magnetic orders.", "r²SCAN puts the filled 5f levels of plutonium too high and the empty ones too low, so the real gap may be much wider than r²SCAN's, as it was by 1.5 to 2 eV in our tests of three dioxides.", "With spin–orbit coupling a gap in r²SCAN is usually too narrow, so it needn't be nearer the real one than the gap without.", "r²SCAN can choose the wrong magnetic order, or give one to a crystal that really has none."], "caution": "Some of these results are doubtful; see the notes after them.", "values": {"refractive_index_at_long_wavelengths": 2.14, "electronic_permittivity": 4.56, "refractive_index_at_589_nm": 2.27, "refractive_index_at_589_nm_by_polarisation": {"across c": 2.26, "along c": 2.29}, "birefringence_at_long_wavelengths": 0.02, "birefringence_at_589_nm": 0.03, "abbe_number": null, "onset_of_direct_absorption_at_1_per_μm_eV": 2.83, "onset_above_band_gap_eV": 0.46, "onset_of_direct_absorption_at_10_per_μm_eV": 2.89, "direct_absorption_at_589_nm_per_μm": 0, "efficiency_of_an_ideal_solar_cell_0.5_μm_thick_by_direct_absorption_percent": 5.1}, "structure": {"cell": {"a": 6.024, "c": 7.38}, "sites": [["K", "1a", 0, 0, 0], ["K", "2d", "1/3", "2/3", 0.337], ["Y", "1b", 0, 0, 0.5], ["Pu", "2d", "1/3", "2/3", 0.8319], ["O", "3e", 0.5, 0, 0], ["O", "6i", 0.1749, 0.8251, 0.6776]], "relaxed_in": "r²SCAN", "starting_structure": "a calculated one from the Alexandria database"}, "ground_state": {"method": "r²SCAN", "program": "dft", "energy_above_hull_meV_per_atom": 44, "magnetic_order": "ferrimagnetic"}, "notes_on_the_results": {"notes": ["Every transition is moved up by 1.88 eV, which makes the least direct gap 2.83 eV, as in HSE06. The band gap in HSE06 is 2.37 eV, and without a phonon or the flip of a spin nothing is absorbed between the two.", "The transition across r²SCAN's least direct gap, at M, is weak: its Kane energy 2|p|²/m is 0.02 eV, as a mean over polarisations (0.03 across c and 0.00 along c). The first transition at that point whose mean Kane energy is 1 eV or more lies 2.54 eV higher. But absorption is strong just above that gap, so the transition across the least direct gap doesn't describe the edge.", "The polarisations' onsets lie close together: their spread, from where one reaches 1 per μm to where all do, is 0.01 eV.", "Up to 10 eV, the mean ε₂, smoothed by 0.1 eV, has 8 peaks, of which the lowest in energy and the most prominent are 3.4 at 3.0 eV, 4.3 at 5.0 eV, 5.1 at 7.3 eV and 5.0 at 8.4 eV.", "The mean index rises by 0.1715 from 656 to 486 nm, for an Abbe number of 7.4, which doesn't count, since with the flip of a spin the crystal could absorb some of that light across its band gap.", "Sunlight (AM1.5G) offers 7.9 mA/cm² above the band gap of 2.37 eV, of which a film 500 nm thick on a mirror, with no reflection at its front, absorbs 2.7 by direct transitions. With only the radiative loss of a perfect absorber with that gap, a film's efficiency would be 5.1%. That is as uncertain as the absorption near the edge.", "The shift exceeds the gap that it corrects, so the strength of the absorption near the edge is uncertain. Where that absorption is strong, the index is uncertain too, even at long wavelengths. In a magnet one shift for all transitions is crude, and those within an ion's own shell, which colour many such crystals, are missing. Its magnetic order, with its orbitals, has less symmetry than the given structure, and so adds to any difference between polarisations. Domains, or warmth, would average that part out. With Pu, spin–orbit coupling could lower the edge by anything from almost nothing to about 1.2 eV, and no value from this spectrum is corrected for that. If p, d or f levels of Pu form a band edge, spin–orbit coupling mixes them, which can brighten a weak or forbidden transition, though not one that parity forbids. r²SCAN misplaces the f levels of Pu, so the transitions from or to them are unreliable.", "The remaining notes are on the crystal's structure and ground state.", "The ground state's moments on plutonium are the spins alone, without the orbital moments that spin–orbit coupling brings. The real moments on plutonium, and their order, may be quite different, or they may vanish.", "In its magnetic order, a distortion shifts atoms by up to 0.10 Å, which is averaged out in the structure that is given."]}, "run_times": {"this_property": ["HSE06 single point with band energies, 2 runs (15 atoms, 36 k-points, bands at 4 k-points, spin-polarised): 3.1 to 4.9 min each on 16 vCPUs (Intel Xeon).", "PBEsol+U single point, 2 runs (15 atoms, 18 k-points, spin-polarised): 9 to 13 s each on 4 vCPUs (AMD EPYC).", "PBEsol+U search for the lowest filling of the orbitals (15 atoms, 18 k-points, spin-polarised, light settings): 2.0 min on 4 vCPUs (AMD EPYC).", "r²SCAN single point with independent-particle optics, 2 runs (15 atoms, 144 k-points, spin-polarised): 85 s (1 k-point for the optics, 50 empty bands) and 18 min (78 empty bands, k·p interpolation between the k-points) on 4 vCPUs (AMD EPYC).", "Together these used 3.6 vCPU-hours."]}}